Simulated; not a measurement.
{"formula": "Zn2Al2Sn", "space_group": "I4/mmm", "property": "Bader charges", "method": {"name": "r²SCAN, with Bader's analysis of the density", "program": "our DFT code", "known_error": "In our tests on over 100 crystals, our DFT code's and VASP's mean charges of an element differed by 0.01 e in the median, and by about 0.3 e at most, in perchlorates, where our DFT code's match a calculation with all the electrons."}, "notes": ["A Bader charge is not an oxidation state: in a salt it's usually smaller, and in an alloy it also counts how the atoms share the space.", "Our own script averages the atoms' charges, and gives any maximum of the density on a bond between two like atoms of a non-metal or metalloid to those atoms.", "Electrons between the atoms, as in an electride, count as an atom's unless the density has a maximum there.", "The values leave out spin–orbit coupling.", "The remaining notes are on the crystal's structure and ground state.", "r²SCAN puts grey tin, the reference for Sn, about 0.1 eV per atom too far below white tin, the metal (against the real difference in Mehl et al., arXiv:2010.07168). So a metal's formation energy can be about 0.1 eV too high for each Sn atom, as our fit to measured intermetallics also finds, with a wide scatter. That changes its energy above the hull only where elemental Sn is a competing phase."], "structure": {"cell": {"a": 4.013, "c": 11.501}, "sites": [["Zn", "4e", 0, 0, 0.3945], ["Al", "4d", 0, 0.5, 0.25], ["Sn", "2a", 0, 0, 0]], "relaxed_in": "r²SCAN", "starting_structure": "a calculated one from the Open Quantum Materials Database"}, "values": {"mean_charges_e": {"Zn": -0.88, "Al": 0.78, "Sn": 0.21}, "mean_basin_volumes_Å3": {"Zn": 19.9, "Al": 13.8, "Sn": 25.1}}, "ground_state": {"method": "r²SCAN", "program": "our DFT code", "energy_above_hull_meV_per_atom": 135, "magnetic_order": "none"}, "run_times": {"this_property": ["Our DFT code, r²SCAN single point with Bader charges (5 atoms, 972 k-points): 19 s on 4 vCPUs (Intel Xeon)."]}}